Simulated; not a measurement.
{"formula": "Rb14Ba2O9", "space_group": "P-3", "property": "spin–orbit splittings at the band edges", "method": {"name": "r²SCAN with spin–orbit coupling", "program": "dft", "known_error": "In our tests on 11 semiconductors with no atom heavier than tellurium, r²SCAN's split-off energies were typically 5% under the measured ones (in Carrier and Wei, arXiv:cond-mat/0403409), while its gaps are usually too narrow, and its spin splittings have had only one test against measurement (Sakano et al., arXiv:1205.3005)."}, "notes": ["The bands, and so the gap, were made self-consistent with spin–orbit coupling, with no atom moved.", "The crystal has an inversion, which with time reversal keeps every level twofold, so no band's spins are split.", "The remaining notes are on the crystal's structure and ground state.", "The gap in r²SCAN+rVV10 is typically 20 to 30% too narrow, by our tests."], "structure": {"cell": {"a": 8.113, "c": 11.321}, "sites": [["Rb", "2c", 0, 0, 0.257], ["Rb", "6g", 0.0461, 0.3599, 0.0918], ["Rb", "6g", 0.075, 0.694, 0.4105], ["Ba", "2d", "1/3", "2/3", 0.7387], ["O", "1a", 0, 0, 0], ["O", "2d", "1/3", "2/3", 0.9645], ["O", "6g", 0.0611, 0.7067, 0.6595]], "relaxed_in": "r²SCAN+rVV10", "starting_structure": "a calculated one from the Alexandria database"}, "values": {"r²SCAN_gap_without_the_coupling_eV": 1.68, "r²SCAN_gap_with_the_coupling_eV": 1.67, "valence_top_at": "M", "conduction_bottom_at": "Γ", "valence_spin_splitting_meV": 0, "valence_spin_splitting_coefficient_α_eV_Å": 0, "conduction_spin_splitting_meV": 0, "conduction_spin_splitting_coefficient_α_eV_Å": 0}, "ground_state": {"method": "r²SCAN+rVV10", "program": "dft", "energy_above_hull_meV_per_atom": 9, "magnetic_order": "none"}, "notes_on_the_results": {"notes": ["Without the coupling, neither edge is a threefold level that lies clear of the other bands, so no split-off energy is given."]}, "run_times": {"this_property": ["r²SCAN single point (25 atoms, 18 k-points): 42 s on 4 vCPUs (Intel Xeon).", "r²SCAN single point (25 atoms, 72 k-points): 16 s on 16 vCPUs (Intel Xeon).", "r²SCAN single point with band energies, 2 runs (25 atoms, 18 k-points): 19 s (bands at 25 k-points) and 25 s (bands at 37 k-points) on 16 vCPUs (Intel Xeon).", "r²SCAN+SOC single point with band energies (25 atoms, 18 k-points, with a search for the band edges over many further k-points): 46 s on 16 vCPUs (Intel Xeon).", "Together these used 31 vCPU-minutes."]}}